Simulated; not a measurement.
{"formula": "C5H9Cl2N3", "space_group": "P2_1/c", "property": "orbital make-up of the electronic states", "method": {"name": "r²SCAN+rVV10, with Löwdin's projections of the states", "program": "our DFT code", "known_error": "In our tests on 61 crystals, our DFT code and VASP agreed within 0.05 eV on a centre and 1 point on a share nine times in ten, but another choice of orbitals often changes a share by 10 to 60% of itself, and typically moves a centre by 0.1 eV, or by 0.3 for an early metal's d and 0.7 for a metal's p."}, "notes": ["Our DFT code projects the states on free atoms' orbitals, made orthogonal by Löwdin's method, and our own script averages over energy, so counts and shares are approximate.", "A shell's centre is the mean energy of the middle 80% of its filled states, over all its element's atoms, and its marks are the means around their 10% and 90% points. Its count includes its share of the bonds, so a formally empty shell has one too.", "Energies are from the valence-band top, and states are counted down to −12 eV. A shell may have gaps between its marks, so its centre is a mean and needn't be a level. Weight in a distant band can pull a mark far out, and the centre too.", "The shares of the highest filled and the lowest empty state are means over any states that are degenerate with them. Those within 0.3 eV can differ, since a flatter band nearby can outweigh that state.", "The rest of the states lies in shells that aren't named, such as most elements' outer s, or in no orbital, as between the atoms.", "The remaining notes are on the crystal's structure and ground state.", "In a crystal of molecules, the gap in r²SCAN+rVV10 was typically 35 to 45% narrower than by G₀W₀ in our tests."], "caution": "Some of these results are doubtful; see the notes after them.", "structure": {"cell": {"a": 7.164, "b": 8.573, "c": 13.986, "beta": 116.74}, "sites": [["C", "4e", -0.0006, 0.2134, 0.1014], ["C", "4e", 0.0558, 0.0216, 0.6602], ["C", "4e", 0.1206, 0.3229, 0.1757], ["C", "4e", 0.1871, 0.7562, 0.4868], ["C", "4e", 0.246, 0.5904, 0.9978], ["H", "4e", 0.0495, 0.0927, 0.1128], ["H", "4e", 0.1386, 0.7117, 0.2018], ["H", "4e", 0.1755, 0.132, 0.4364], ["H", "4e", 0.2628, 0.2114, 0.7446], ["H", "4e", 0.2832, 0.6706, 0.5448], ["H", "4e", 0.3409, -0.0008, 0.8717], ["H", "4e", 0.3873, 0.5443, 0.0628], ["H", "4e", 0.4141, 0.6792, 0.3463], ["H", "4e", 0.4614, 0.5208, 0.2886], ["N", "4e", 0.1238, 0.0162, 0.4261], ["N", "4e", 0.1563, 0.5982, 0.2271], ["N", "4e", 0.3552, 0.5714, 0.3134], ["Cl", "4e", 0.2742, 0.1483, 0.9629], ["Cl", "4e", 0.3516, 0.5725, 0.7677]], "relaxed_in": "r²SCAN+rVV10", "starting_structure": "a measured one from the Crystallography Open Database"}, "values": {"filled_shells": {"C 2p": {"electrons_per_atom": 2.8, "centre_eV": -5.27, "lower_mark_eV": -10.2, "upper_mark_eV": -1.5}, "H 1s": {"electrons_per_atom": 0.6, "centre_eV": -6.77, "lower_mark_eV": -10.4, "upper_mark_eV": -3.5}, "N 2p": {"electrons_per_atom": 3.6, "centre_eV": -7.11, "lower_mark_eV": -10.8, "upper_mark_eV": -1.6}, "Cl 3p": {"electrons_per_atom": 5.7, "centre_eV": -0.99, "lower_mark_eV": -1.6, "upper_mark_eV": -0.6}}, "shares_within_0.3_eV_of_the_valence_band_top_percent": {"C 2p": 38, "N 2p": 32, "Cl 3p": 27, "H 1s": 1, "the rest": 2}, "shares_within_0.3_eV_of_the_conduction_band_bottom_percent": {"C 2p": 73, "N 2p": 20, "Cl 3p": 1, "H 1s": 1, "the rest": 5}, "shares_of_the_highest_filled_state_percent": {"N 2p": 35, "C 2p": 34, "Cl 3p": 28, "H 1s": 1, "the rest": 2}, "shares_of_the_lowest_empty_state_percent": {"C 2p": 70, "N 2p": 23, "Cl 3p": 1, "H 1s": 1, "the rest": 5}}, "ground_state": {"method": "r²SCAN+rVV10", "program": "our DFT code", "energy_above_hull_meV_per_atom": 229, "magnetic_order": "none"}, "notes_on_the_results": {"notes": ["What a shell has below the lowest energy that is counted, as in the 2s bands of N, O and F, is left out, so its count can be short. That limit may run through a band here, so the marks and centres of C 2p, H 1s and N 2p may depend on it.", "The remaining notes are on the crystal's structure and ground state.", "Another structure of this formula, a measured one (COD 2220627) in space group P2_1/c too, made of separate Cl and C₅H₉N₃ groups whose atoms are bonded differently, lies 76 meV per atom below the crystal."]}, "run_times": {"this_property": ["Our DFT code, r²SCAN+rVV10 single point with density of states (76 atoms, 36 k-points, 280-point k-mesh for the density of states): 4.0 min on 16 vCPUs (Intel Xeon)."]}}